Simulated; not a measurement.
{"formula": "CaV2O4", "space_group": "C222_1", "property": "shifts of the vibrations at Γ with pressure", "method": {"name": "harmonic modes at Γ, from force constants by displacements in r²SCAN+U, in cells with 2% less and more volume, with the shape and atoms relaxed, in the same magnetic order", "program": "The DFT code, with our own scripts for the modes and their slopes", "known_error": "We haven't tested a magnet's slopes against measurement, but in 14 insulators without moments, half of 62 measured slopes, all under 10 cm⁻¹ per GPa, were met within 0.4."}, "notes": ["A Grüneisen parameter is −d ln ν/d ln V, and a slope is that times the frequency over the bulk modulus, both at zero pressure and 0 K.", "In our tests, two codes' Grüneisen parameters differed by up to 0.15 for lines above 170 cm⁻¹, and mostly by up to 0.4 for those from 90 to 150, and none under 90 was compared. For a line near 90 cm⁻¹ that pressure softens fast, they were −5.9 and −4.4.", "Polar modes are taken at their transverse frequencies.", "The magnetic order lowers the symmetry, and so splits some lines. Their means are given.", "The remaining notes are on the crystal's structure and ground state.", "In our tests on oxides, the gap in r²SCAN with a U missed measured ones by 0.5 eV on average, and was about as often too wide as too narrow.", "r²SCAN+U can choose the wrong magnetic order, or give one to a crystal that really has none.", "With a U, an order of the d orbitals can distort a crystal far more than it really does."], "caution": "The crystal's structure or ground state is in some doubt; see the notes after the results.", "values": {"highest_mode_slope_cm-1_per_GPa": 3.3, "highest_mode_gruneisen_parameter": 0.93, "least_gruneisen_parameter_of_modes_from_50_cm-1": 0.62, "modes": [{"frequency_cm-1": 110, "symmetry": "B1", "allowed_in": "Raman and infrared", "gruneisen_parameter": 1.0, "slope_cm-1_per_GPa": 0.6, "kinetic_energy_and_motion": "V 50%, O 38%"}, {"frequency_cm-1": 116, "symmetry": "A", "allowed_in": "Raman", "gruneisen_parameter": 1.2, "slope_cm-1_per_GPa": 0.7, "kinetic_energy_and_motion": "V 76%, O 24%"}, {"frequency_cm-1": 162, "symmetry": "B1", "allowed_in": "Raman and infrared", "gruneisen_parameter": 1.4, "slope_cm-1_per_GPa": 1.2, "kinetic_energy_and_motion": "Ca 58%, V 22%, O 20%"}, {"frequency_cm-1": 185, "symmetry": "A", "allowed_in": "Raman", "gruneisen_parameter": 1.11, "slope_cm-1_per_GPa": 1.1, "kinetic_energy_and_motion": "Ca 64%, V 20%, O 16%"}, {"frequency_cm-1": 207, "symmetry": "B2", "allowed_in": "Raman and infrared", "gruneisen_parameter": 1.5, "slope_cm-1_per_GPa": 1.7, "kinetic_energy_and_motion": "V 84%, O 15%"}, {"frequency_cm-1": 208, "symmetry": "B3", "allowed_in": "Raman and infrared", "gruneisen_parameter": 2.03, "slope_cm-1_per_GPa": 2.3, "kinetic_energy_and_motion": "Ca 67%, V 29%"}, {"frequency_cm-1": 218, "symmetry": "B1", "allowed_in": "Raman and infrared", "gruneisen_parameter": 2.05, "slope_cm-1_per_GPa": 2.4, "kinetic_energy_and_motion": "V 52%, Ca 39%"}, {"frequency_cm-1": 226, "symmetry": "B3", "allowed_in": "Raman and infrared", "gruneisen_parameter": 1.53, "slope_cm-1_per_GPa": 1.9, "kinetic_energy_and_motion": "Ca 79%, V 18%"}, {"frequency_cm-1": 227, "symmetry": "B2", "allowed_in": "Raman and infrared", "gruneisen_parameter": 1.58, "slope_cm-1_per_GPa": 2.0, "kinetic_energy_and_motion": "V 49%, O 41%"}, {"frequency_cm-1": 237, "symmetry": "B1", "allowed_in": "Raman and infrared", "gruneisen_parameter": 2.0, "slope_cm-1_per_GPa": 2.6, "kinetic_energy_and_motion": "V 44%, Ca 40%, O 16%"}, {"frequency_cm-1": 252, "symmetry": "B3", "allowed_in": "Raman and infrared", "gruneisen_parameter": 0.86, "slope_cm-1_per_GPa": 1.2, "kinetic_energy_and_motion": "V 71%, Ca 17%"}, {"frequency_cm-1": 277, "symmetry": "B2", "allowed_in": "Raman and infrared", "gruneisen_parameter": 1.55, "slope_cm-1_per_GPa": 2.4, "kinetic_energy_and_motion": "Ca 46%, V 31%, O 23%"}, {"frequency_cm-1": 327, "symmetry": "A", "allowed_in": "Raman", "gruneisen_parameter": 1.2, "slope_cm-1_per_GPa": 2.1, "kinetic_energy_and_motion": "V 91%"}, {"frequency_cm-1": 330, "symmetry": "B2", "allowed_in": "Raman and infrared", "gruneisen_parameter": 0.85, "slope_cm-1_per_GPa": 1.5, "kinetic_energy_and_motion": "O 66%, Ca 23%"}, {"frequency_cm-1": 340, "symmetry": "B1", "allowed_in": "Raman and infrared", "gruneisen_parameter": 1.05, "slope_cm-1_per_GPa": 1.9, "kinetic_energy_and_motion": "O 64%, V 19%, Ca 16%"}, {"frequency_cm-1": 346, "symmetry": "B3", "allowed_in": "Raman and infrared", "gruneisen_parameter": 0.62, "slope_cm-1_per_GPa": 1.2, "kinetic_energy_and_motion": "V 78%, O 17%"}, {"frequency_cm-1": 353, "symmetry": "A", "allowed_in": "Raman", "gruneisen_parameter": 1.94, "slope_cm-1_per_GPa": 3.8, "kinetic_energy_and_motion": "O 66%, Ca 25%"}, {"frequency_cm-1": 356, "symmetry": "B1", "allowed_in": "Raman and infrared", "gruneisen_parameter": 0.95, "slope_cm-1_per_GPa": 1.9, "kinetic_energy_and_motion": "O 83%"}, {"frequency_cm-1": 359, "symmetry": "B3", "allowed_in": "Raman and infrared", "gruneisen_parameter": 1.0, "slope_cm-1_per_GPa": 2.0, "kinetic_energy_and_motion": "O 86%"}, {"frequency_cm-1": 389, "symmetry": "B2", "allowed_in": "Raman and infrared", "gruneisen_parameter": 1.72, "slope_cm-1_per_GPa": 3.6, "kinetic_energy_and_motion": "O 66%, V 33%; stretches V–O"}, {"frequency_cm-1": 406, "symmetry": "A", "allowed_in": "Raman", "gruneisen_parameter": 1.17, "slope_cm-1_per_GPa": 2.6, "kinetic_energy_and_motion": "V 58%, O 34%"}, {"frequency_cm-1": 415, "symmetry": "B3", "allowed_in": "Raman and infrared", "gruneisen_parameter": 2.24, "slope_cm-1_per_GPa": 5.1, "kinetic_energy_and_motion": "O 81%, V 18%; stretches V–O"}, {"frequency_cm-1": 423, "symmetry": "B1", "allowed_in": "Raman and infrared", "gruneisen_parameter": 1.94, "slope_cm-1_per_GPa": 4.5, "kinetic_energy_and_motion": "O 86%; stretches V–O"}, {"frequency_cm-1": 423, "symmetry": "A", "allowed_in": "Raman", "gruneisen_parameter": 2.14, "slope_cm-1_per_GPa": 5.0, "kinetic_energy_and_motion": "O 68%, V 32%; stretches V–O"}, {"frequency_cm-1": 435, "symmetry": "B3", "allowed_in": "Raman and infrared", "gruneisen_parameter": 2.18, "slope_cm-1_per_GPa": 5.2, "kinetic_energy_and_motion": "O 92%; stretches V–O"}, {"frequency_cm-1": 445, "symmetry": "B1", "allowed_in": "Raman and infrared", "gruneisen_parameter": 1.5, "slope_cm-1_per_GPa": 3.6, "kinetic_energy_and_motion": "O 69%, V 31%; stretches V–O"}, {"frequency_cm-1": 450, "symmetry": "B2", "allowed_in": "Raman and infrared", "gruneisen_parameter": 1.67, "slope_cm-1_per_GPa": 4.1, "kinetic_energy_and_motion": "O 97%; stretches V–O"}, {"frequency_cm-1": 460, "symmetry": "A", "allowed_in": "Raman", "gruneisen_parameter": 1.72, "slope_cm-1_per_GPa": 4.3, "kinetic_energy_and_motion": "O 92%; stretches V–O"}, {"frequency_cm-1": 466, "symmetry": "B3", "allowed_in": "Raman and infrared", "gruneisen_parameter": 1.53, "slope_cm-1_per_GPa": 3.9, "kinetic_energy_and_motion": "O 94%; stretches V–O"}, {"frequency_cm-1": 472, "symmetry": "B2", "allowed_in": "Raman and infrared", "gruneisen_parameter": 1.48, "slope_cm-1_per_GPa": 3.8, "kinetic_energy_and_motion": "O 94%; stretches V–O"}, {"frequency_cm-1": 473, "symmetry": "B1", "allowed_in": "Raman and infrared", "gruneisen_parameter": 1.6, "slope_cm-1_per_GPa": 4.1, "kinetic_energy_and_motion": "O 91%; stretches V–O"}, {"frequency_cm-1": 484, "symmetry": "A", "allowed_in": "Raman", "gruneisen_parameter": 1.27, "slope_cm-1_per_GPa": 3.4, "kinetic_energy_and_motion": "O 98%; stretches V–O"}, {"frequency_cm-1": 510, "symmetry": "B3", "allowed_in": "Raman and infrared", "gruneisen_parameter": 1.43, "slope_cm-1_per_GPa": 4.0, "kinetic_energy_and_motion": "O 90%; stretches V–O"}, {"frequency_cm-1": 511, "symmetry": "B1", "allowed_in": "Raman and infrared", "gruneisen_parameter": 1.73, "slope_cm-1_per_GPa": 4.8, "kinetic_energy_and_motion": "O 92%; stretches V–O"}, {"frequency_cm-1": 559, "symmetry": "B2", "allowed_in": "Raman and infrared", "gruneisen_parameter": 1.08, "slope_cm-1_per_GPa": 3.3, "kinetic_energy_and_motion": "O 94%; stretches V–O"}, {"frequency_cm-1": 582, "symmetry": "A", "allowed_in": "Raman", "gruneisen_parameter": 1.15, "slope_cm-1_per_GPa": 3.7, "kinetic_energy_and_motion": "O 95%"}, {"frequency_cm-1": 609, "symmetry": "B1", "allowed_in": "Raman and infrared", "gruneisen_parameter": 1.22, "slope_cm-1_per_GPa": 4.1, "kinetic_energy_and_motion": "O 99%; stretches V–O"}, {"frequency_cm-1": 636, "symmetry": "B3", "allowed_in": "Raman and infrared", "gruneisen_parameter": 1.17, "slope_cm-1_per_GPa": 4.1, "kinetic_energy_and_motion": "O 89%; stretches V–O"}, {"frequency_cm-1": 644, "symmetry": "B2", "allowed_in": "Raman and infrared", "gruneisen_parameter": 0.93, "slope_cm-1_per_GPa": 3.3, "kinetic_energy_and_motion": "O 74%, V 26%; stretches V–O"}], "bulk_modulus_GPa": 183, "percent_change_of_axes_for_1_percent_of_volume": {"a": 0.33, "b": 0.36, "c": 0.31}}, "structure": {"cell": {"a": 3.031, "b": 9.789, "c": 9.98}, "sites": [["Ca", "4b", 0, 0.1142, 0.25], ["V", "8c", 0.0014, 0.3678, 0.0687], ["O", "4a", 0.9737, 0, 0], ["O", "4b", 0, 0.4363, 0.25], ["O", "8c", 0.0108, 0.2686, 0.8929]], "relaxed_in": "r²SCAN+U (U = 1 eV on V)", "starting_structure": "a calculated one from the Open Quantum Materials Database"}, "ground_state": {"method": "r²SCAN+U", "program": "dft", "energy_above_hull_meV_per_atom": 9, "magnetic_order": "antiferromagnetic"}, "notes_on_the_results": {"notes": ["A separate calculation of its harmonic spectrum, by frozen waves, found no imaginary mode at its own wavevectors.", "The remaining notes are on the crystal's structure and ground state.", "The crystal's relaxation began in space group Cmcm with 14 atoms in the primitive cell, and didn't keep that symmetry.", "The crystal lies 9 meV per atom above another structure of this formula, one from the Materials Project in space group P2_1/c."]}, "run_times": {"this_property": ["r²SCAN+U relaxation in a fixed cell, 7 runs (28 atoms, 120 k-points, spin-polarised): from 73 s (1 step) to 4.0 min (6 steps) on 16 vCPUs (AMD EPYC), summing to 21 min.", "r²SCAN+U finite-difference Γ-point phonons with their ground state, 3 runs (28 atoms, 90 k-points, spin-polarised): 40 to 91 min each on 16 vCPUs (Intel Xeon), summing to 2.9 h.", "Together these used 52 vCPU-hours."]}}